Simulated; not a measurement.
{"series": "Core levels of the products of the adsorption of compounds of Mo on bare Ru(0001)", "what_changes": "the ligands", "about": "These values are gathered from the members' own records, and the series may have further members that aren't given here. A pair of members is compared in the methods that have both. The methods disagree on it if two put it in opposite orders, each by more than any stated margin, and it's otherwise too close to tell if one is within that margin. Signs are counted likewise. A percentage is null where the mean size is within the margin. Agreement between methods doesn't show that they're right.", "quantities": [{"quantity": "Mo 3d5/2 binding energy from the Fermi level, in eV", "methods_and_checks": ["Plane-wave PAW DFT in VASP 6.6.1, as the difference of total energies with and without a core hole, corrected on a surface for the hole's periodic images. Each functional takes the same structure, which r²SCAN+rVV10 in our DFT code relaxed, mostly from a learned potential's proposal. Each element's binding energies are tied to one measured line, so the functionals' agreement on their size shows little, and it's their changes between members that test them. The runs have a frozen core, and on our test molecules r²SCAN's 2p shifts of Al, Si, P and S were on average 6 to 7% larger than all-electron PySCF's, by up to 0.6 eV, and some metals' were off by as large a share or more. A small shift whose initial- and final-state parts nearly cancel can be off by a larger one. A member with unlike atoms of an element gives the sort that its note names. Unless the quantity names an element, that atom can be of another element from one member to the next, as the one that binds comes first. Outside metals each face has its own zero, its vacuum level, so a change of binding energy between faces includes that of their potentials, and spectra wouldn't show it as it stands. Members can differ in their site and coverage, and their own records have the known errors."], "members": [{"member": "MoOCl4", "note": "3d5/2 of Mo in ClMoO, bonded to O and Cl, and to 2 Ru of the surface; its sort is unchecked against measurements", "r²SCAN": 228.63, "RPBE": 228.52, "PBEsol": 228.51}, {"member": "Mo(C6H6)2", "note": "3d5/2 of Mo in C12H10Mo, bonded to 10 C, and to 2 Ru of the surface; its sort is unchecked against measurements", "r²SCAN": 227.93, "RPBE": 227.96, "PBEsol": 227.97}], "agreement": {"margin": 0.1, "all methods": {"on_each_member's_sign": {"agree": 2, "disagree": 0}, "on_each_pair's_order": {"agree": 1, "disagree": 0}}, "RPBE against r²SCAN": {"on_each_member's_sign": {"agree": 2, "disagree": 0}, "on_each_pair's_order": {"agree": 1, "disagree": 0}, "mean_difference": -0.04, "mean_absolute_difference_as_percent_of_the_mean_size": 0.0, "mean_absolute_difference_in_changes_between_members_as_percent_of_their_mean_size": 20.0}, "PBEsol against r²SCAN": {"on_each_member's_sign": {"agree": 2, "disagree": 0}, "on_each_pair's_order": {"agree": 1, "disagree": 0}, "mean_difference": -0.04, "mean_absolute_difference_as_percent_of_the_mean_size": 0.0, "mean_absolute_difference_in_changes_between_members_as_percent_of_their_mean_size": 22.9}}}, {"quantity": "shift of the named atom's line from the free molecule's, in eV", "methods_and_checks": ["Plane-wave PAW DFT in VASP 6.6.1, as the difference of total energies with and without a core hole, corrected on a surface for the hole's periodic images. Each functional takes the same structure, which r²SCAN+rVV10 in our DFT code relaxed, mostly from a learned potential's proposal. Each element's binding energies are tied to one measured line, so the functionals' agreement on their size shows little, and it's their changes between members that test them. The runs have a frozen core, and on our test molecules r²SCAN's 2p shifts of Al, Si, P and S were on average 6 to 7% larger than all-electron PySCF's, by up to 0.6 eV, and some metals' were off by as large a share or more. A small shift whose initial- and final-state parts nearly cancel can be off by a larger one. A member with unlike atoms of an element gives the sort that its note names. Unless the quantity names an element, that atom can be of another element from one member to the next, as the one that binds comes first. Outside metals each face has its own zero, its vacuum level, so a change of binding energy between faces includes that of their potentials, and spectra wouldn't show it as it stands. Members can differ in their site and coverage, and their own records have the known errors."], "members": [{"member": "MoOCl4", "note": "3d5/2 of Mo in ClMoO, bonded to O and Cl, and to 2 Ru of the surface; counted from free MoOCl4's Mo bonded to O and 4 Cl; its sort is unchecked against measurements", "r²SCAN": -6.4, "RPBE": -6.17, "PBEsol": -5.85}, {"member": "Mo(C6H6)2", "note": "3d5/2 of Mo in C12H10Mo, bonded to 10 C, and to 2 Ru of the surface; counted from free Mo(C6H6)2's Mo bonded to 12 C; its sort is unchecked against measurements", "r²SCAN": 0.56, "RPBE": 0.37, "PBEsol": 0.58}], "agreement": {"margin": 0.1, "all methods": {"on_each_member's_sign": {"agree": 2, "disagree": 0}, "on_each_pair's_order": {"agree": 1, "disagree": 0}}, "RPBE against r²SCAN": {"on_each_member's_sign": {"agree": 2, "disagree": 0}, "on_each_pair's_order": {"agree": 1, "disagree": 0}, "mean_difference": 0.02, "mean_absolute_difference_as_percent_of_the_mean_size": 6.0, "mean_absolute_difference_in_changes_between_members_as_percent_of_their_mean_size": 6.0}, "PBEsol against r²SCAN": {"on_each_member's_sign": {"agree": 2, "disagree": 0}, "on_each_pair's_order": {"agree": 1, "disagree": 0}, "mean_difference": 0.285, "mean_absolute_difference_as_percent_of_the_mean_size": 8.2, "mean_absolute_difference_in_changes_between_members_as_percent_of_their_mean_size": 7.6}}}, {"quantity": "shift from the substrate's own line, of a surface atom that the species has changed, in eV", "methods_and_checks": ["Plane-wave PAW DFT in VASP 6.6.1, as the difference of total energies with and without a core hole, corrected on a surface for the hole's periodic images. Each functional takes the same structure, which r²SCAN+rVV10 in our DFT code relaxed, mostly from a learned potential's proposal. Each element's binding energies are tied to one measured line, so the functionals' agreement on their size shows little, and it's their changes between members that test them. The runs have a frozen core, and on our test molecules r²SCAN's 2p shifts of Al, Si, P and S were on average 6 to 7% larger than all-electron PySCF's, by up to 0.6 eV, and some metals' were off by as large a share or more. A small shift whose initial- and final-state parts nearly cancel can be off by a larger one. A member with unlike atoms of an element gives the sort that its note names. Unless the quantity names an element, that atom can be of another element from one member to the next, as the one that binds comes first. Outside metals each face has its own zero, its vacuum level, so a change of binding energy between faces includes that of their potentials, and spectra wouldn't show it as it stands. Members can differ in their site and coverage, and their own records have the known errors."], "members": [{"member": "MoOCl4", "note": "3d5/2 of surface Ru bonded to 9 Ru, and to O of the species; its sort is unchecked against measurements", "r²SCAN": -0.06, "RPBE": -0.06, "PBEsol": -0.04}, {"member": "Mo(C6H6)2", "note": "3d5/2 of surface Ru bonded to H and 9 Ru, and to C of the species; its sort is unchecked against measurements", "r²SCAN": -0.17, "RPBE": -0.16, "PBEsol": -0.17}], "agreement": {"margin": 0.1, "all methods": {"on_each_member's_sign": {"agree": 1, "disagree": 0, "too_close_to_tell": 1}, "on_each_pair's_order": {"agree": 0, "disagree": 0, "too_close_to_tell": 1}}, "RPBE against r²SCAN": {"on_each_member's_sign": {"agree": 1, "disagree": 0, "too_close_to_tell": 1}, "on_each_pair's_order": {"agree": 0, "disagree": 0, "too_close_to_tell": 1}, "mean_difference": 0.005, "mean_absolute_difference_as_percent_of_the_mean_size": 4.3, "mean_absolute_difference_in_changes_between_members_as_percent_of_their_mean_size": 9.1}, "PBEsol against r²SCAN": {"on_each_member's_sign": {"agree": 1, "disagree": 0, "too_close_to_tell": 1}, "on_each_pair's_order": {"agree": 1, "disagree": 0}, "mean_difference": 0.01, "mean_absolute_difference_as_percent_of_the_mean_size": 8.7, "mean_absolute_difference_in_changes_between_members_as_percent_of_their_mean_size": 18.2}}}]}